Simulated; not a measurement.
{"formula": "Zn2AlTe4", "space_group": "P-42m", "property": "plasma frequency and Fermi velocity", "method": {"name": "r²SCAN+rVV10", "program": "The DFT code and BoltzTraP2 26.3.1", "known_error": "In our tests on 28 metals, its plasma frequencies missed the measured ones by 13% in the median and were mostly too high, most of all in the magnets Fe and FeSn, at 1.7 and 2.6 times the measured."}, "notes": ["BoltzTraP2 interpolated the bands from 105 irreducible k-points. The sums over the Fermi surface are at 300 K, without spin–orbit coupling. The plasma frequency is Drude's, unscreened. All electrons are taken to have one mean free path λ, which isn't calculated. Correlations that make electrons heavier are left out."], "structure": {"cell": {"a": 6.03, "c": 5.709}, "sites": [["Zn", "2e", 0.5, 0, 0], ["Al", "1b", 0.5, 0.5, 0.5], ["Te", "4n", 0.2354, 0.2354, 0.2682]], "relaxed_in": "r²SCAN+rVV10", "starting_structure": "a calculated one from the Alexandria database"}, "values": {"plasma_frequency_eV": 2.73, "rms_fermi_velocity_1e5_m_per_s": 3.31, "resistivity_times_mean_free_path_1e-16_ohm_m2": 24.6, "lowest_plasma_frequency_eV": 2.51, "highest_plasma_frequency_eV": 3.11, "resistivity_times_mean_free_path_along_best_axis_1e-16_ohm_m2": 18.7, "resistivity_times_mean_free_path_along_worst_axis_1e-16_ohm_m2": 29.1}, "ground_state": {"method": "r²SCAN+rVV10", "program": "dft", "energy_above_hull_meV_per_atom": 102, "magnetic_order": "none"}, "notes_on_the_results": {"notes": ["The plasma frequency is 2.51 eV in the ab plane and 3.11 along c, with a root mean square of 2.73. On their own k-mesh, these sums have 0.77 states per eV and atom at the Fermi level.", "The resistivity times λ is 29.1 × 10⁻¹⁶ Ω m² in the ab plane and 18.7 along c, with a harmonic mean of 24.6."]}, "run_times": {"this_property": ["r²SCAN+rVV10 single point with band energies (7 atoms, 250 k-points, bands at 48 k-points): 17 s on 4 vCPUs (Intel Xeon).", "r²SCAN+rVV10 single point with band energies, 2 runs (7 atoms, 250 k-points): 9 s (bands at 105 k-points) and 13 s (bands at 320 k-points) on 16 vCPUs (AMD EPYC).", "BoltzTraP2, band interpolation and Boltzmann transport, 2 runs (7 atoms, 3 bands): 2 s (105 irreducible k-points) and 3 s (48 irreducible k-points) on 4 vCPUs (Intel Xeon).", "Together these used 7.3 vCPU-minutes."]}}